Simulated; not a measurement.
{"formula": "CsAgNpCl6", "space_group": "Imma", "property": "electric field gradients and quadrupole couplings", "method": {"name": "r²SCAN+U (U = 1 eV on Np)", "program": "dft", "known_error": "In our tests on 74 crystals, none a known magnet or with a U, 83 quadrupole couplings lay typically 10% from the measured ones, but small ones can be far off, and in four salts with nearly degenerate d orbitals Fe's Mössbauer splittings were mostly 1.6 to 3 times too large."}, "notes": ["The gradients are for atoms at rest. Vzz is the tensor's principal value of largest size. A coupling is the size of eQVzz/h, for the isotope's tabulated quadrupole moment Q (Stone, IAEA, INDC(NDS)-0833, 2021). A site's number counts its element's sites in the structure's order.", "Spin–orbit coupling is left out, which can move the gradients at and beside Np. In our tests it moved some heavy elements' by next to nothing, and Bi's in Bi₂Se₃ by over half.", "The gradients are those of the magnetic state, whose order, uneven filling of the orbitals or slight distortion can give a site a gradient or an asymmetry that the structure's symmetry forbids. Where it makes a site's atoms differ, the largest is given. An NQR line leaves out the hyperfine field of that order, which would split it.", "The remaining notes are on the crystal's structure and ground state.", "The ground state's moments on neptunium are the spins alone, without the orbital moments that spin–orbit coupling brings. The real moments on neptunium, and their order, may be quite different, or they may vanish.", "r²SCAN+U can choose the wrong magnetic order, or give one to a crystal that really has none."], "caution": "Some of these results are doubtful; see the notes after them.", "structure": {"cell": {"a": 8.611, "b": 10.529, "c": 14.266}, "sites": [["Cs", "4e", 0, 0.25, 0.5653], ["Ag", "4c", 0.25, 0.25, 0.25], ["Np", "4a", 0, 0, 0], ["Cl", "4e", 0, 0.25, 0.0487], ["Cl", "4e", 0, 0.25, 0.3258], ["Cl", "16j", 0.2118, 0.0316, 0.8753]], "relaxed_in": "r²SCAN+U (U = 1 eV on Np)", "starting_structure": "a calculated one from the Alexandria database"}, "values": {"sites": {"Cs": {"Vzz_1e21_V_per_m2": 1.34, "asymmetry": 1.0, "isotope": "133Cs", "quadrupole_coupling_size_MHz": 0.111, "highest_NQR_line_MHz": 0.021}, "Ag": {"Vzz_1e21_V_per_m2": -15.9, "asymmetry": 0.24}, "Np": {"Vzz_1e21_V_per_m2": null}, "Cl1": {"Vzz_1e21_V_per_m2": 7.78, "asymmetry": 0.07, "Vzz_axis": "along b", "isotope": "35Cl", "quadrupole_coupling_size_MHz": 15.4, "highest_NQR_line_MHz": 7.69}, "Cl2": {"Vzz_1e21_V_per_m2": 12.5, "asymmetry": 0.77, "Vzz_axis": "along a", "isotope": "35Cl", "quadrupole_coupling_size_MHz": 24.7, "highest_NQR_line_MHz": 13.5}, "Cl3": {"Vzz_1e21_V_per_m2": 4.47, "asymmetry": 0.58, "Vzz_axis": "towards a neighbouring Np", "isotope": "35Cl", "quadrupole_coupling_size_MHz": 8.83, "highest_NQR_line_MHz": 4.66}}}, "ground_state": {"method": "r²SCAN+U", "program": "dft", "energy_above_hull_meV_per_atom": 78, "magnetic_order": "ferromagnetic", "kind_of_order_is_decided_in_this_method": false}, "notes_on_the_results": {"notes": ["In 10²¹ V/m², Vzz comes out as +34.1 (asymmetry 0.10) at Np. That isn't given as a value, since the f shell may be partly filled, and this calculation can't be relied on for which of its orbitals are filled.", "By Löwdin's projections, Cl1's p orbital along the axis of Vzz holds 1.68 electrons, and the two across it 1.85 each on average; Cl2's p orbital along the axis of Vzz holds 1.75 electrons, and the two across it 1.91 each on average; Cl3's p orbital along the axis of Vzz holds 1.71 electrons, and the two across it 1.83 each on average. These counts move charge from anions to cations, so they compare only between sites with like neighbours, and to about 0.03 electron. In our tests an imbalance of under 0.2 electron followed the gradient poorly.", "Where the asymmetry is near 1, Vzz's sign and axis say little.", "The remaining notes are on the crystal's structure and ground state.", "The magnetic order is undecided, since the lowest states are too close to rank with confidence.", "The electrons with a U may settle in several states, and this is the lowest that a search found in this cell."]}, "run_times": {"this_property": ["r²SCAN+U single point with electric field gradients (18 atoms, 72 k-points, spin-polarised): 53 s on 16 vCPUs (Intel Xeon).", "r²SCAN+U single point (18 atoms, 72 k-points, spin-polarised): 28 s on 16 vCPUs (AMD EPYC).", "Together these used 22 vCPU-minutes."]}}